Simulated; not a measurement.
{"formula": "Mg2AuIn2", "space_group": "I4/mmm", "property": "Mössbauer parameters", "of": {"nucleus": "197Au"}, "method": {"name": "r²SCAN", "program": "dft", "known_error": "Those of linear gold(I) were 11 to 38% too small, and those of square-planar gold(III) up to 1.9 mm/s off, most of all where the measured one is near zero."}, "notes": ["Spin–orbit coupling is left out, which can move the gradients at and beside Au and In. In our tests it moved some heavy elements' by next to nothing, and Bi's in Bi₂Se₃ by over half.", "The line was fitted to shifts from −1.47 to +2.45 mm/s, so one outside that range may be further off."], "caution": "Some of these results are doubtful; see the notes after them.", "values": {"sites": {"Au": {"isomer_shift_mm_per_s": null, "quadrupole_splitting_mm_per_s": 0.09}}}, "structure": {"cell": {"a": 3.182, "c": 21.308}, "sites": [["Mg", "4e", 0, 0, 0.4212], ["Au", "2a", 0, 0, 0], ["In", "4e", 0, 0, 0.1892]], "relaxed_in": "r²SCAN", "starting_structure": "a calculated one from the Alexandria database"}, "ground_state": {"method": "r²SCAN", "program": "dft", "energy_above_hull_meV_per_atom": 46, "magnetic_order": "none"}, "notes_on_the_results": {"notes": ["The parameters are for atoms at rest. Velocities are for the γ ray of 77.3 keV. The splitting has the sign of eQVzz, for the ground level's tabulated quadrupole moment Q of +547 mb (Stone, IAEA, INDC(NDS)-0833, 2021).", "At Au the isomer shift comes out as +4.58 mm/s.", "At Au, a coarser mesh of k-points changes the quadrupole splitting by 0.05 mm/s.", "So its gradient, in 10²¹ V/m², isn't given as a value: Vzz = +0.83 along c and η = 0.", "By Löwdin's projections in the DFT code, Au's d orbitals hold 9.82 electrons, and dxy + dx²−y² − (dxz + dyz)/2 − dz² is 0.00, with z along the axis of Vzz. These counts move charge from anions to cations, so they compare only between sites with like neighbours, and to about 0.03 electron. A positive imbalance makes Vzz more positive, but uneven p orbitals, which aren't counted, often outweigh it.", "The isomer shift is against a source in Pt, from the density at the nucleus by a straight line that is fitted to the measured shifts of 12 sites. It misses those by nearly a fifth of their range, so the shift isn't given as a value."]}, "run_times": {"this_property": ["r²SCAN single point with electric field gradients (5 atoms, 3,888 k-points): 26 s on 4 vCPUs (Intel Xeon).", "r²SCAN single point with electric field gradients on a coarser k-mesh as a check (5 atoms, 2,048 k-points): 23 s on 4 vCPUs (Intel Xeon).", "r²SCAN single point (5 atoms, 1,024 k-points): 20 s on 4 vCPUs (Intel Xeon).", "Together these used 4.6 vCPU-minutes."]}}